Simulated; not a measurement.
{"reaction": "RhCp(CO)(NMe3) → RhCp(NMe3) + CO", "what": "Loss of CO from carbonyl(cyclopentadienyl)(trimethylamine)rhodium as a neutral molecule, in the gas", "ligands": {"Cp": "cyclopentadienyl", "CO": "carbonyl", "NMe3": "trimethylamine"}, "about": "Each species is calculated as one uncharged molecule in vacuum, in its lowest form found, whatever its form in a real solid, liquid or vapour. Molecules are chosen to fill series, and some have never been made.", "series": ["Loss of CO from MCp(CO)(NMe3) as a neutral molecule, in the gas", "Loss of CO from RhCp(CO)Z (Z neutral) as a neutral molecule, in the gas"], "method": {"program": "The DFT code, in Gaussian basis sets, with all electrons and scalar relativity (X2C).", "structures": "Shapes, conformers and spins were searched with the learned potential OrbMol-v2. The lowest few of each spin were then relaxed in PBE0-D3(BJ), which also gave the harmonic vibrations. That used x2c-TZVPPall on C and H, and the energies' basis on other atoms.", "energies": "Single points on those structures, each with a search for lower electronic states, in x2c-TZVPPall (quadruple zeta from K on) with added diffuse functions, and with no counterpoise correction. Open shells are unrestricted, and so is a singlet where that lowers it. Each species has the spin that is lowest in ωB97M-V, which is the main method. ωB97M(2) is a double hybrid. Its second-order term can fail badly for a partly filled d shell, above all in the first row.", "CCSD(T)": "On restricted Hartree–Fock orbitals, in x2c-TZVPPall, plus MP2's change on going to x2c-QZVPPall with added diffuse functions. Hf to Hg instead have cc-pwCVTZ-PP and cc-pwCVQZ-PP, with core potentials. The valence is correlated, with any shells just under it, and the rest is frozen. It isn't extrapolated to a complete basis.", "thermal_terms": "An ideal gas at 1 bar, of rigid rotors with PBE0-D3(BJ)'s unscaled harmonic vibrations. The entropy of modes under about 100 cm⁻¹ is damped by Grimme's formula. Only one conformer counts, so entropies and free energies of floppy molecules are rough. All the methods share these terms, and the spin–orbit shift.", "charges_and_bond_orders": "Intrinsic charges and spin populations come from the DFT code's own form of intrinsic atomic orbitals, and bond orders are Wiberg–Mayer indices in similar orbitals.", "spin_orbit_coupling": "Its shift is that of self-consistent two-component PBE0, in a triple-zeta basis with spin–orbit core potentials on heavy atoms. A light degenerate radical has its first-order lowering instead, and a free F, Cl or Br atom has its hydride's shift plus that lowering (an atom's from the DFT code's built-in PBE atom)."}, "check_against_measurements": "This reaction counts as unchecked, as the check had too few cases like it. On 25 measured binding enthalpies of neutral ligands (mostly CO on transition metals, and amines and ethers on group 13), ωB97M-V is off by a mean of 13 kJ/mol (12%), and misses the marks that were set beforehand.", "check_of_the_search": "Of 139 random reactions that were searched again, with 2.5 times the effort and other random starts, 0 of 263 species and 2 of 32 saddles came out over 4 kJ/mol lower. The largest fall in a barrier was 41 kJ/mol (13%). The reaction enthalpies moved by a mean of 0.1 kJ/mol (0.04%). That leaves out 1 whose repeat hadn't ended.", "doubts": ["Some of these results are doubtful; see the notes after them."], "products_less_reactants": {"enthalpy_at_298_K_kJ_per_mol": {"ωB97M-V": 200.2, "PBE0-D3(BJ)": 227.8, "r²SCAN-D4": 249.3, "ωB97M(2)": 238.0, "CCSD(T)": 226.0}, "agreement": "The 5 values agree on its sign. They span 49 kJ/mol, or 25% of ωB97M-V's.", "its_parts_kJ_per_mol": {"ωB97M-V electronic energy": 210.3, "spin–orbit shift": -0.8, "PBE0-D3(BJ) zero-point energy": -13.6, "heating to 298 K": 4.4}, "PBE0-D3(BJ)_entropy_at_298_K_J_per_mol_K": 186, "ωB97M-V_Gibbs_energy_at_1_bar_kJ_per_mol": {"298 K": 145, "500 K": 107, "700 K": 70}, "D3(BJ)_dispersion's_part_of_PBE0's_value_kJ_per_mol": 13.6}, "the_broken_bond_in_PBE0-D3(BJ)": {"ligand": "CO", "distances_Å": {"Rh–C": 1.804}, "bond_order": 1.25, "relaxed_force_constant_N_per_m": 380, "ligand's_intrinsic_charge_e": -0.21, "ligand's_Bader_charge_e": -0.27, "electronic_energy_to_part_the_unrelaxed_fragments_kJ_per_mol": 258, "their_relaxation_afterwards_kJ_per_mol": {"the rest": -15, "the ligand": -6}}, "ceilings_on_the_rate": {"method": "A rough ceiling, as no path was searched: the equilibrium constant, times the rate at which the two products would rejoin if every collision of hard spheres 5 Å across did so, and at most kT/h. A barrier to rejoining, a change of spin or the need to line up makes the real rate lower, perhaps by powers of ten. It's the forward rate alone, in the high-pressure limit, so a small molecule at a reactor's pressure can be far slower, and a surface far faster. The rates aren't checked against measurements, and an error of 10 kJ/mol changes one 8-fold at 300 °C. The methods share their entropies, whose error can be tenfold too, and isn't in the spread.", "200 °C": {"log10_of_the_rate_per_s": {"ωB97M-V": -2.5, "PBE0-D3(BJ)": -5.5, "r²SCAN-D4": -7.9, "ωB97M(2)": -6.7, "CCSD(T)": -5.3}, "spread_across_methods_in_powers_of_ten": 5.4, "in_ωB97M-V": {"set_by": "the products' parting", "ΔH_kJ_per_mol": 200, "log10_of_the_prefactor_of_exp(−ΔH/RT)_per_s": 19.6}}, "300 °C": {"log10_of_the_rate_per_s": {"ωB97M-V": 1.3, "PBE0-D3(BJ)": -1.2, "r²SCAN-D4": -3.1, "ωB97M(2)": -2.1, "CCSD(T)": -1.0}, "spread_across_methods_in_powers_of_ten": 4.5, "in_ωB97M-V": {"set_by": "the products' parting", "ΔH_kJ_per_mol": 199, "log10_of_the_prefactor_of_exp(−ΔH/RT)_per_s": 19.5}}, "400 °C": {"log10_of_the_rate_per_s": {"ωB97M-V": 4.0, "PBE0-D3(BJ)": 1.9, "r²SCAN-D4": 0.2, "ωB97M(2)": 1.1, "CCSD(T)": 2.0}, "spread_across_methods_in_powers_of_ten": 3.8, "in_ωB97M-V": {"set_by": "the products' parting", "ΔH_kJ_per_mol": 198, "log10_of_the_prefactor_of_exp(−ΔH/RT)_per_s": 19.4}}}, "species": [{"species": "RhCp(CO)(NMe3)", "name": "carbonyl(cyclopentadienyl)(trimethylamine)rhodium", "formula": "C9H14NORh", "spin": "singlet", "spins_tried": ["singlet", "triplet"], "starts_relaxed": {"by the learned potential": 38, "by DFT, until clearly higher": 3}, "in_PBE0-D3(BJ)": {"bonds_to_the_centre": [{"ligand": "Cp", "count": 1, "binds": "by 5 of its 5 possible donor atoms", "distances_Å": {"Rh–C": [2.162, 2.285, 2.285, 2.318, 2.318]}, "sum_of_those_bonds'_orders": 1.09, "ligand's_intrinsic_charge_e": -0.48}, {"ligand": "CO", "count": 1, "distances_Å": {"Rh–C": 1.804}, "bond_order": 1.25, "relaxed_force_constant_N_per_m": 380, "ligand's_intrinsic_charge_e": -0.21}, {"ligand": "NMe3", "count": 1, "distances_Å": {"Rh–N": 2.171}, "bond_order": 0.33, "relaxed_force_constant_N_per_m": 130, "ligand's_intrinsic_charge_e": 0.22}], "angles_degrees": {"C–Rh–Cp": [136], "C–Rh–N": [91], "Cp–Rh–N": [133]}, "centre's_charge_e": {"intrinsic": 0.46, "Bader": 0.43}, "dipole_moment_D": 4.24, "highest_filled_level_eV": -4.75, "orbital_gap_eV": 4.27, "zero_point_energy_kJ_per_mol": 567.4, "entropy_at_298_K_J_per_mol_K": 472, "strongest_harmonic_infrared_bands_[cm⁻¹,km/mol]": [[785, 81], [1496, 42], [2028, 947], [2999, 105], [3010, 134]], "atoms_Å": "Rh 0.000 0.000 0.000; C 0.299 2.152 0.708; C -1.015 1.643 0.973; C -0.917 0.639 1.993; C 0.444 0.431 2.234; C 1.197 1.368 1.438; H 0.546 2.956 0.034; H -1.934 2.048 0.580; H -1.740 0.112 2.448; H 0.863 -0.280 2.929; H 2.272 1.472 1.441; C -1.065 -0.347 -1.414; O -1.735 -0.583 -2.326; C 1.921 -1.327 -1.919; N 1.358 -1.588 -0.589; C 2.464 -1.670 0.371; C 0.670 -2.885 -0.610; H 1.122 -1.297 -2.656; H 2.424 -0.363 -1.914; H 2.636 -2.115 -2.192; H 2.997 -0.722 0.392; H 2.069 -1.879 1.363; H 3.159 -2.470 0.083; H 0.241 -3.080 0.371; H -0.134 -2.862 -1.342; H 1.375 -3.686 -0.870"}}, {"species": "RhCp(NMe3)", "name": "(cyclopentadienyl)(trimethylamine)rhodium", "formula": "C8H14NRh", "spin": "triplet", "⟨S²⟩_in_ωB97M-V": 2.007, "spins_tried": ["singlet", "triplet"], "electronic_energies_of_other_low_spins_over_this_one_kJ_per_mol": {"singlet": {"ωB97M-V": 21.6, "PBE0-D3(BJ)": 23.6, "r²SCAN-D4": 25.7, "ωB97M(2)": 2.8}}, "starts_relaxed": {"by the learned potential": 98, "by DFT, until clearly higher": 2}, "in_PBE0-D3(BJ)": {"bonds_to_the_centre": [{"ligand": "Cp", "count": 1, "binds": "by 5 of its 5 possible donor atoms", "distances_Å": {"Rh–C": [2.192, 2.203, 2.267, 2.284, 2.323]}, "sum_of_those_bonds'_orders": 1.47, "ligand's_intrinsic_charge_e": -0.53}, {"ligand": "NMe3", "count": 1, "distances_Å": {"Rh–N": 2.186}, "bond_order": 0.31, "relaxed_force_constant_N_per_m": 112, "ligand's_intrinsic_charge_e": 0.16}], "angles_degrees": {"Cp–Rh–N": [145]}, "centre's_charge_e": {"intrinsic": 0.37, "Bader": 0.28}, "centre's_intrinsic_spin_population": 1.51, "dipole_moment_D": 4.43, "highest_filled_level_eV": -4.22, "orbital_gap_eV": 3.38, "zero_point_energy_kJ_per_mol": 540.4, "entropy_at_298_K_J_per_mol_K": 460, "strongest_harmonic_infrared_bands_[cm⁻¹,km/mol]": [[770, 67], [865, 36], [1493, 43], [2981, 85], [2989, 204]], "atoms_Å": "Rh 0.000 0.000 0.000; C -1.360 0.533 1.635; C -1.276 -0.886 1.562; C 0.053 -1.266 1.900; C 0.785 -0.086 2.185; C -0.079 1.026 2.020; H -2.248 1.125 1.481; H -2.089 -1.557 1.333; H 0.427 -2.277 1.958; H 1.825 -0.040 2.472; H 0.178 2.060 2.187; C 1.515 1.235 -2.293; N 1.569 -0.009 -1.522; C 1.365 -1.144 -2.424; C 2.881 -0.127 -0.886; H 0.538 1.331 -2.764; H 2.292 1.245 -3.072; H 1.666 2.083 -1.626; H 2.138 -1.165 -3.206; H 1.406 -2.071 -1.854; H 0.386 -1.066 -2.894; H 3.033 0.715 -0.214; H 2.918 -1.046 -0.305; H 3.681 -0.140 -1.641"}}, {"species": "CO", "name": "carbon monoxide", "formula": "CO", "smiles": "[C-]#[O+]", "spin": "singlet"}], "notes_on_the_results": {"doubts": ["ωB97M-V's reaction energy is 26 kJ/mol below CCSD(T)'s 236 (both electronic), so the main value is unsure."]}, "run_times": ["search over shapes, conformers and spins, with the learned potential OrbMol-v2, 3 runs (2 to 26 atoms): 11 to 358 s each on 4 vCPUs (AMD EPYC, Intel Xeon).", "PBE0-D3(BJ) relaxations and vibrations, in the DFT code (26 atoms): 419 s on 16 vCPUs (AMD EPYC).", "single points in four functionals, with PBE0's charges and bond orders, in the DFT code (26 atoms): 331 s on 16 vCPUs (AMD EPYC).", "PBE0-D3(BJ) relaxations and vibrations, in the DFT code (24 atoms): 771 s on 8 vCPUs (AMD EPYC).", "single points in four functionals, with PBE0's charges and bond orders, in the DFT code, 2 runs (24 atoms): 449 to 706 s each on 8 vCPUs (AMD EPYC).", "PBE0-D3(BJ) relaxations and vibrations, in the DFT code (2 atoms): 6 s on 4 vCPUs (AMD EPYC).", "single points in four functionals, with PBE0's charges and bond orders, in the DFT code (2 atoms): 9 s on 4 vCPUs (AMD EPYC).", "PBE0 single points without and with spin–orbit coupling, in the DFT code, 2 runs (24 to 26 atoms): 35 to 215 s each on 8 vCPUs (AMD EPYC).", "CCSD(T) in a triple-zeta basis, and MP2 in a quadruple-zeta one, in the DFT code, 2 runs (24 to 26 atoms): 53 to 199 s each on one H200.", "PBE0 single points without and with spin–orbit coupling, in the DFT code (2 atoms): 3 s on 4 vCPUs (AMD EPYC).", "CCSD(T) in a triple-zeta basis, and MP2 in a quadruple-zeta one, in the DFT code (2 atoms): 3 s on 4 vCPUs (AMD EPYC).", "PBE0-D3(BJ) single points of the two unrelaxed fragments, in the DFT code (24 atoms): 19 s on 8 vCPUs (AMD EPYC)."]}